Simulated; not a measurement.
{"formula": "HoMo6Se8", "space_group": "R-3", "property": "plasma frequency and Fermi velocity", "method": {"name": "r²SCAN", "program": "Our DFT code and BoltzTraP2 26.3.1", "known_error": "In our tests on 28 metals, its plasma frequencies missed the measured ones by 13% in the median and were mostly too high, most of all in the magnets Fe and FeSn, at 1.7 and 2.6 times the measured."}, "notes": ["BoltzTraP2 interpolated the bands from 342 irreducible k-points. The sums over the Fermi surface are at 300 K, without spin–orbit coupling. The plasma frequency is Drude's, unscreened. All electrons are taken to have one mean free path λ, which isn't calculated. Correlations that make electrons heavier are left out.", "The remaining notes are on the crystal's structure and ground state.", "Ho is calculated as trivalent, with its 4f electrons held in the core, so their moment and levels are left out. Its PAW file is pslibrary's, regenerated with an added f projector that was set by agreement with VASP."], "values": {"plasma_frequency_eV": 1.25, "rms_fermi_velocity_1e5_m_per_s": 1.53, "resistivity_times_mean_free_path_1e-16_ohm_m2": 51.5, "lowest_plasma_frequency_eV": 0.86, "highest_plasma_frequency_eV": 1.78, "resistivity_times_mean_free_path_along_best_axis_1e-16_ohm_m2": 25.5, "resistivity_times_mean_free_path_along_worst_axis_1e-16_ohm_m2": 105}, "structure": {"cell": {"a": 9.5, "c": 11.795}, "sites": [["Ho", "3a", 0, 0, 0], ["Mo", "18f", 0.0177, 0.1697, 0.4061], ["Se", "6c", 0, 0, 0.2363], ["Se", "18f", 0.0061, 0.6265, 0.7485]], "relaxed_in": "r²SCAN", "starting_structure": "a calculated one from the Materials Project"}, "ground_state": {"method": "r²SCAN", "program": "our DFT code", "energy_above_hull_meV_per_atom": 18, "magnetic_order_without_4f_moments": "none"}, "notes_on_the_results": {"notes": ["The plasma frequency is 0.86 eV in the ab plane and 1.78 along c, with a root mean square of 1.25. On their own k-mesh, these sums have 0.52 states per eV and atom at the Fermi level.", "The resistivity times λ is 105 × 10⁻¹⁶ Ω m² in the ab plane and 25.5 along c, with a harmonic mean of 51.5.", "The remaining notes are on the crystal's structure and ground state.", "The ground state's Fermi level lies about 0.2 eV below a gap of about 1.0 eV, with 1 hole between them for every 15 atoms."]}, "run_times": {"this_property": ["Our DFT code, r²SCAN single point with band energies, 5 runs (15 atoms, 175 k-points): from 15 s (bands at 46 k-points) to 50 s (bands at 320 k-points) on 16 vCPUs (AMD EPYC), summing to 3.0 min.", "BoltzTraP2, band interpolation and Boltzmann transport, 3 runs (15 atoms, 2 bands): from 3 s (46 irreducible k-points) to 3 s (342 irreducible k-points) on 4 vCPUs (AMD EPYC), summing to 9 s.", "Together these used 48 vCPU-minutes."]}}